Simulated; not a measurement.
{"series": "an adatom's exchange into the top layer, as the face changes (dopant: Sc; its sublattice: cation sites; crystal: AlN; cover: none)", "what_changes": "the face", "about": "These values are gathered from the members' own records, and the series may have further members that aren't given here. A pair of members is compared in the methods that have both. The methods disagree on it if two put it in opposite orders, each by more than any stated margin, and it's otherwise too close to tell if one is within that margin. Signs are counted likewise. A percentage is null where the mean size is within the margin. Agreement between methods doesn't show that they're right.", "quantities": [{"quantity": "the reaction energy, in eV", "methods_and_checks": ["Plane-wave PAW DFT on slabs in the DFT code, with no zero-point terms. A learned potential proposed the structures, r²SCAN+rVV10 converged them, and any other method is a single point on those. This sort of step hasn't been checked against measurements. Where 17 of our saddles' energies from the gas were set against experiments, mostly for small molecules on silicon and metals, r²SCAN+rVV10 was off by 0.38 eV on average (70% of their mean size), and too low in 16. On the same structures the error was 0.30 eV (55%) in rev-vdW-DF2, 0.28 eV (51%) in RPBE. RPBE has no dispersion term, so can put a state that dispersion binds, as it does a large adsorbed molecule, far too high. The methods' agreement is therefore also counted without it."], "members": [{"member": "(10-10)", "note": "Its own record lists a doubt. ", "r²SCAN+rVV10": -0.42, "HSE06-D3(BJ)": -0.56, "rev-vdW-DF2": -0.44, "RPBE": -0.43}, {"member": "(11-20)", "r²SCAN+rVV10": -1.24, "HSE06-D3(BJ)": -1.25, "rev-vdW-DF2": -1.36, "RPBE": -1.38}], "agreement": {"margin": 0.03, "all methods but RPBE": {"on_each_member's_sign": {"agree": 2, "disagree": 0}, "on_each_pair's_order": {"agree": 1, "disagree": 0}}, "all methods": {"on_each_member's_sign": {"agree": 2, "disagree": 0}, "on_each_pair's_order": {"agree": 1, "disagree": 0}}, "HSE06-D3(BJ) against r²SCAN+rVV10": {"on_each_member's_sign": {"agree": 2, "disagree": 0}, "on_each_pair's_order": {"agree": 1, "disagree": 0}, "mean_difference": -0.075, "mean_absolute_difference_as_percent_of_the_mean_size": 9.0, "mean_absolute_difference_in_changes_between_members_as_percent_of_their_mean_size": 15.9}, "rev-vdW-DF2 against r²SCAN+rVV10": {"on_each_member's_sign": {"agree": 2, "disagree": 0}, "on_each_pair's_order": {"agree": 1, "disagree": 0}, "mean_difference": -0.07, "mean_absolute_difference_as_percent_of_the_mean_size": 8.4, "mean_absolute_difference_in_changes_between_members_as_percent_of_their_mean_size": 12.2}, "RPBE against r²SCAN+rVV10": {"on_each_member's_sign": {"agree": 2, "disagree": 0}, "on_each_pair's_order": {"agree": 1, "disagree": 0}, "mean_difference": -0.075, "mean_absolute_difference_as_percent_of_the_mean_size": 9.0, "mean_absolute_difference_in_changes_between_members_as_percent_of_their_mean_size": 15.9}}}]}